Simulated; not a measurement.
{"property": "core-level binding energies and their shifts (XPS)", "surface": "Si(100)-(2×1), with one OH and one H on each dimer, and every OH on the same side of the row", "species": "AlMeCl2 (dichloro(methyl)aluminium), adsorbed whole. Its Al is bonded to 1 O of the surface. It accepts 1 hydrogen bond.", "structure_from": "r²SCAN+rVV10 in our DFT code relaxed it, after a search with a learned potential. It's the lowest structure found in which the adsorbate stays whole, and its reactions, which may lead lower, weren't searched for. In that functional it lies at -1.82 eV from the clean slab and the free adsorbate.", "series": ["Core levels after adsorption of the methylaluminium chlorides on Si(100)-(2×1), with one OH and one H on each dimer, and every OH on the same side of the row, changing the number of Cl", "Core levels after adsorption of compounds of Al on Si(100)-(2×1), with one OH and one H on each dimer, and every OH on the same side of the row, changing the ligands", "Core levels after adsorption of AlMeCl2 on Si(100), changing how the surface is ended"], "slab": "The slab was cut from the bulk crystal, with 7 atomic layers and an H-capped back. The lowest 2 layers and their H are held. The best arrangements from annealing with the learned potential PET-MAD-S were at most 0.01 eV lower in DFT. Here its cell has 56 Si, 27 H, 4 O, Al, C and 2 Cl in all, on 1.18 nm², which makes 0.85 of the added species per nm². The clean face is metastable, as a rearranged form of a slab of 84 atoms lies about 0.8 eV lower in r²SCAN+rVV10.", "definition": "A binding energy is the energy that takes one electron out of that atom's core shell, with the other electrons relaxed and the nuclei held, as in the main line of an X-ray photoelectron spectrum (XPS). It counts from the clean face's vacuum level, with the substrate's own lines held where they are on the clean face, as spectra are aligned in practice. A measured spectrum counts from the sample's Fermi level, and so lies several eV lower, so it's the distances between the lines here, the substrate's included, that compare with one. A shift is this line less the other, so that a positive one is a higher binding energy. Its initial-state part is the change in the depth of the shell's Kohn–Sham level without a hole, and its final-state part is the rest, which is negative where the hole is better screened. Satellites, multiplets and vibrations are left out.", "method": "Plane-wave PAW DFT in VASP 6.6.1, in r²SCAN, HSE06 and PBEsol, all on that one structure, with a cutoff of 450 eV, real-space projectors, Gaussian smearing of 0.05 eV, a shifted 2×2 mesh, and the Coulomb kernel cut off across the vacuum. The PAW files are Si_GW, H, O, Al_GW, C and Cl_GW. Each energy is the difference of two self-consistent total energies, with and without the hole (ΔSCF). The hole is spherical and has no spin, and the rest of the core is frozen. The runs have no spin. The electron leaves the slab. Our own classical correction turns the thin slab, with a hole in every cell, into a thick solid with one hole. It treats the hole as a charge in a layered dielectric (after Komsa and Pasquarello, Phys. Rev. Lett. 110, 095505, 2013), whose permittivity is the slab's own answer to a field in r²SCAN. With a hole the bands' fillings are held, with few or no empty bands, so VASP's warnings of too few bands and of their order are expected. The energy is minimised until a step gains under 3 meV, or for at most 16 steps (twice, if those still gain over 30), in PBEsol from the ground state's orbitals, and then in each other functional from the last one's. That aims at the state which grows out of the ground state, though where the hole pulls an empty level down, electrons can drift into it. HSE06 took one point of that mesh, plus r²SCAN's change from there to the whole mesh. Charges are Bader's, from critic2, and count the hole's own. They're only a rough guide to a shift, since a hole makes its atom's basin swell, and the border between two atoms of one element moves easily. So a species' gain of Bader electrons overstates what the hole draws from the slab, most of all where its atom is bonded to the surface. A bond here is a distance within about 0.4 Å of the sum of two covalent radii.", "scale": "The calculation gives only differences, so each functional is made to match one measured line of each element, which no shift depends on: Al 2p3/2 at 72.7 eV from the Fermi level in aluminium (as given by Preobrajenski et al., 2021), with HSE06 made to match r²SCAN on AlCl3 gas instead; Cl 2p3/2 at 207.39 eV in HCl gas (as given by Beach, 1985); C 1s at 290.84 eV in CH4 gas (as given by Wang and Chong, 2025); O 1s at 539.9 eV in H2O gas (as given by Ozaki et al., 2016); Si 2p3/2 at 107.1 eV in SiH4 gas (our estimate from the 107.3 eV that Ozaki et al., 2016 give for Si 2p, which we take for the doublet's centre). ", "known_errors": "Our lab check was on bare and ended faces of Si, Ge, diamond and SiC, small organic molecules on Si and Ge, and bare III–V faces. r²SCAN missed 31 measured shifts between two lines of one element in one sample by 0.12 eV on average, or 25% of their mean size (HSE06 by 0.12 eV and PBEsol by 0.14 eV), and by 0.6 at most, and had the right sign in 24 of the 25 of 0.2 eV or more. It missed 6 distances between lines of unlike elements by 0.17 eV on average, or 0.06% (HSE06 by 0.16 eV and PBEsol by 0.24 eV), and by 0.3 at most. In a change of those from one species or surface to another it missed by 0.23 eV, or 25% of the changes' mean size. That met our own marks. It had no case like this one, with such a species on this sort of substrate, so these values' errors may be larger. The scale of Al is set in a metallic crystal, and carries over to other materials less well. On such scales r²SCAN's binding energies of gases were off from measurements by -0.1 to +0.1 eV for Sn, -1.2 to -0.3 eV for Ti, -1.1 to -0.3 eV for Cr, +0.3 to +0.4 eV for Fe and +0.2 to +0.9 eV for Co (at most 0.3%), and no other element was tested. A distance between such a line and another element's has that error too, and shifts between like compounds should be surer. On the molecules by which we chose the PAW files, r²SCAN's shifts differed on average from those of all-electron PySCF, whose whole core relaxes, by 0.15 eV for Al (6%; 6 molecules; 0.09 eV in the final-state part alone), 0.09 eV for Cl (3%; 7 molecules; 0.03 eV in the final-state part alone), 0.05 eV for C (1%; 10 molecules; 0.03 eV in the final-state part alone), 0.03 eV for O (2%; 8 molecules; 0.05 eV in the final-state part alone) and 0.18 eV for Si (7%; 6 molecules; 0.11 eV in the final-state part alone). In tests on a few insulators and semiconductors, a line moved by 0.03 eV on average and 0.16 at most with the holes twice as far apart, at the same coverage (21 holes, in PBEsol); by 0.03 eV on average and 0.10 at most with a thicker slab (9 holes, in PBEsol); by 0.01 eV on average and 0.08 at most with a finer k-mesh (15 holes, in PBEsol); by 0.03 eV on average and 0.13 at most with a cutoff of 600 eV and exact projectors (9 holes, in r²SCAN). No shift of a surface species from a free molecule was checked against measurements, and such a one also has the error of the face's vacuum level. The lines are for this coverage, and include the field of the species in the other cells. In three PBEsol tests outside metals, a quarter of the coverage moved a line by 0.14 to 0.37 eV, or 14 to 27% of the species' change to the vacuum level. A line also depends on its structure: bonds 0.02 Å shorter moved one molecule's Hf 4f by 0.22 eV.", "substrate": {"about": "Its own lines are of a hole on one atom near the clean slab's middle, which is only 6 Å under its outermost atoms, moved by their initial-state shifts to the mean of that element's atoms there.", "binding_energy_eV": {"Si 2p3/2": {"r²SCAN": 103.57, "HSE06": 103.68, "PBEsol": 103.71}}, "standard_deviation_of_those_atoms'_levels_in_r²SCAN_eV": {"Si": 0.15}, "electronic_permittivity_in_the_slab's_middle_in_r²SCAN": 11.3, "change_of_the_vacuum_level_from_the_clean_face's_in_r²SCAN_eV": 0.51}, "lines": [{"line": "Al 2p3/2", "atom": "Al1", "which_is": "Al in AlMeCl2, bonded to C and 2 Cl, and to O of the surface", "atoms_like_it_with_itself": 1, "bond_lengths_ang": {"C": [1.93], "Cl": [2.14, 2.17], "surface O": [1.86]}, "height_over_the_clean_face's_outermost_heavy_atom_ang": 1.4, "binding_energy_eV": {"r²SCAN": 78.87, "HSE06": 78.83, "PBEsol": 78.66}, "shifts": [{"from": "free AlMeCl2's Al bonded to C and 2 Cl", "eV": {"r²SCAN": -2.67, "HSE06": -2.71, "PBEsol": -2.72}, "initial-state_part_in_r²SCAN_eV": -1.21, "final-state_part_in_r²SCAN_eV": -1.46}], "in_r²SCAN": {"bader_charge_without_and_with_the_hole_e": [2.37, 2.55], "species'_gain_of_bader_electrons_with_the_hole": 0.16, "correction_for_the_hole's_images_already_included_eV": 3.08}}, {"line": "Cl 2p3/2", "atom": "Cl2", "which_is": "Cl in AlMeCl2, bonded to Al", "atoms_like_it_with_itself": 2, "bond_lengths_ang": {"Al": [2.14]}, "height_over_the_clean_face's_outermost_heavy_atom_ang": 0.6, "binding_energy_eV": {"r²SCAN": 203.28, "HSE06": 203.26, "PBEsol": 203.27}, "shifts": [{"from": "free AlMeCl2's Cl bonded to Al", "eV": {"r²SCAN": -2.62, "HSE06": -2.62, "PBEsol": -2.64}, "initial-state_part_in_r²SCAN_eV": -1.0, "final-state_part_in_r²SCAN_eV": -1.62}], "in_r²SCAN": {"bader_charge_without_and_with_the_hole_e": [-0.82, -0.01], "species'_gain_of_bader_electrons_with_the_hole": 0.09, "range_of_the_like_atoms'_initial-state_shifts_from_this_one_eV": [0.0, 0.22], "correction_for_the_hole's_images_already_included_eV": 2.95}}, {"line": "C 1s", "atom": "C3", "which_is": "C in AlMeCl2, bonded to 3 H and Al", "atoms_like_it_with_itself": 1, "bond_lengths_ang": {"H": [1.09, 1.09, 1.09], "Al": [1.93]}, "height_over_the_clean_face's_outermost_heavy_atom_ang": 2.9, "binding_energy_eV": {"r²SCAN": 288.23, "HSE06": 288.27, "PBEsol": 288.31}, "shifts": [{"from": "free AlMeCl2's C bonded to 3 H and Al", "eV": {"r²SCAN": -2.14, "HSE06": -2.14, "PBEsol": -2.16}, "initial-state_part_in_r²SCAN_eV": -1.1, "final-state_part_in_r²SCAN_eV": -1.04}], "in_r²SCAN": {"bader_charge_without_and_with_the_hole_e": [-0.7, -1.39], "species'_gain_of_bader_electrons_with_the_hole": 0.08, "correction_for_the_hole's_images_already_included_eV": 3.39}}, {"line": "O 1s", "atom": "O4", "which_is": "surface O bonded to H and Si, and to Al of the species", "atoms_like_it_with_itself": 1, "bond_lengths_ang": {"H": [0.99], "Si": [1.75], "species Al": [1.86]}, "hydrogen_bonds": ["donated to O, 1.83 Å from the H"], "height_over_the_clean_face's_outermost_heavy_atom_ang": 0.0, "binding_energy_eV": {"r²SCAN": 537.75, "HSE06": 537.72, "PBEsol": 537.64}, "in_r²SCAN": {"bader_charge_without_and_with_the_hole_e": [-1.61, -0.98], "correction_for_the_hole's_images_already_included_eV": 2.73}}], "agreement_of_the_functionals": {"shifts_whose_sign_they_agree_on": 3, "shifts_whose_sign_they_disagree_on": 0, "their_mean_span": "0.03 eV, or 1% of the shifts' mean size"}, "clean_face's_top_atoms'_binding_energies_in_r²SCAN_eV": ["O bonded to H and Si, 0.0 Å deep: 536.60"], "structure": {"about": "In Å, with z along the outward normal. The atoms with lines are numbered, and the rest of the species and the slab's nearest atoms follow.", "cell_ang": [[10.872, 0.0, 0.0], [0.0, 10.872, 0.0], [0.0, 0.0, 25.0]], "atoms": ["Al1 0.00 0.00 0.00", "Cl2 -1.98 0.26 -0.79", "C3 0.57 1.10 1.48", "O4 1.09 0.46 -1.44", "H -0.04 0.93 2.37", "H 0.49 2.17 1.24", "H 1.61 0.90 1.76", "Cl 0.36 -2.13 0.11", "H 1.72 1.20 -1.31", "Si 1.24 -0.28 -3.02", "H -1.79 -2.62 -0.70", "O 3.04 2.47 -1.48", "H -2.20 3.14 -1.51", "H -5.01 0.31 -1.51", "Si 2.10 1.46 -4.32", "O -2.35 -3.00 -1.40", "H 3.27 -2.33 -1.52", "Si 2.90 -2.03 -2.93", "H 0.50 -5.17 -1.53", "H 3.53 2.84 -0.74", "Si -0.68 -1.23 -4.01"]}, "run_times": ["the ground state of a slab in VASP, in PBEsol and then r²SCAN, with its answer to a field (91 atoms): 479 s on 16 vCPUs (Intel Xeon).", "the ground state of a slab in VASP, in PBEsol and then r²SCAN and then HSE06 (91 atoms): 585 s on 16 vCPUs (Intel Xeon).", "a core hole of a slab in VASP, in PBEsol and then r²SCAN, 4 runs (91 atoms): 302 to 371 s each on 16 vCPUs (AMD EPYC, Intel Xeon).", "a core hole of a slab in VASP, in PBEsol and then r²SCAN and then HSE06, 4 runs (91 atoms): 297 to 531 s each on 16 vCPUs (AMD EPYC)."]}